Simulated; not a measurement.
{"material": "P6₃/mmc RhTe(10-10) on Fd-3m Fe₃O₄(110)", "family": "joints between two conductors", "design": {"substrate": "Fe3O4", "film": "RhTe", "fit": 1}, "method": "One abrupt interface between two stoichiometric slabs in vacuum, at 0 K, with the film strained to the substrate. Indices are on the axes of each space group's standard setting. Each crystal was relaxed beforehand in r²SCAN+rVV10 in VASP. The learned potential PET-MAD ranked its faces and endings, and with D3 chose the arrangement, and but for magnetic metals and some other magnets set the film's thinning and inner displacements and each slab's far face, which DFT holds as they are. r²SCAN+rVV10 in our DFT code (PAW, 480 eV, dipole correction) relaxed up to 6 Å on each side of the interface, and the same atoms of each slab alone, for up to three pairs of endings. The values are those of the pair with the highest work of separation less the cost of its two cuts, which is the potential's less what the bare slabs gain in DFT.", "check_against_measurements": {"summary": "The works were compared with published values for 30 pairs. The 6 pairs of solid elements, whose values rest on estimated surface energies, were 0.27 J/m² off (root mean square), but the 24 of a metal on a carbide, nitride or boride, mostly measured as liquid drops and then raised by 28% (the median by which the solid metals' calculated surface energies exceed their liquids' measured surface tensions), were 1.3 J/m² too high on average, and their differences hardly beat predicting none (1.15 against 1.26 J/m²). The work functions of 41 faces, nearly all of elements, were 0.31 eV off, and 0.11 eV too low on average. Works between other compounds, and the distance, are unchecked. About a fifth of the library was added after this comparison: most of its magnets, ordered alloys and semimetals, every crystal of over 24 atoms, and those with Pr, Nd or a noble gas.", "properties": {"work of separation": {"bar": "missed, with an error in a change of 1.18 J/m², against a bar of 0.45 and 1.44 for predicting no change", "least_change_taken_as_resolved": "1.45 J/m²"}, "contact potential": {"bar": "missed, with an error in a change of 0.41 eV, against a bar of 0.30 and 0.82 for predicting no change", "least_change_taken_as_resolved": "0.45 eV"}}}, "warnings": ["r²SCAN often makes a magnetic metal's moments too large, as it may Fe₃O₄'s.", "Nothing tests how far the two crystals would react in time, or whether this interface could be grown. Other faces, endings or oxygen contents can give very different values."], "substrate": {"formula": "Fe3O4", "space_group": "Fd-3m", "lattice_lengths_A": [8.33, 8.33, 8.33], "face": "(110)", "cells_in_the_ending": 1, "outer_planes_before_relaxing": "FeO₂, Fe₄O₄ at 1.5 Å, Fe₂O₄ at 3.0 Å (the cut goes through a plane of Fe₂O₄, and leaves it partly filled, with FeO₂)", "on_the_relaxed_bare_face": "each element's outermost atom lies at a depth of 0.0 Å for O and 0.2 Å for Fe", "bare_work_function_eV": 4.96}, "film": {"formula": "RhTe", "space_group": "P6_3/mmc", "lattice_lengths_A": [4.006, 4.006, 5.693], "face": "(10-10)", "cells_in_the_ending": 1, "outer_planes_before_relaxing": "Te, Rh₂ at 1.2 Å, Te at 2.3 Å", "on_the_relaxed_bare_face": "each element's outermost atom lies at a depth of 0.0 Å for Te and 1.1 Å for Rh", "note": "The lattice lengths are the unstrained crystal's, and the bare levels the strained film's.", "bare_work_function_eV": 4.79}, "fit": "2 cells of RhTe(10-10) on 1 of Fe₃O₄(110), with [0001] along [1-10], in 49.1 Å² and 88 atoms; the film is strained by +4.0% and +3.5% in the plane and −4.2% along its normal", "values": {"work_of_separation_J_per_m2": 1.0, "shortest_distance_across_A": 2.58, "contact_potential_eV": -0.18}, "standard_errors": {}, "definitions": {"work_of_separation_J_per_m2": "The energy to part the interface into two relaxed slabs, with the film still strained.", "shortest_distance_across_A": "The shortest distance between an atom of the substrate and one of the film.", "contact_potential_eV": "The film's work function less the substrate's, on the bare faces that join."}, "search": ["the learned potential PET-MAD, with D3's dispersion, relaxed 30 placings of 3 pairs of endings, and has a work of separation of 2.08 J/m² for this one", "Fe₃O₄ ends, before relaxing and in one cell of its face, in FeO₂, Fe₄O₄ at 1.5 Å, Fe₂O₄ at 3.0 Å (the cut goes through a plane of Fe₂O₄, and leaves it partly filled, with FeO₂)", "RhTe ends, before relaxing and in one cell of its face, in Te, Rh₂ at 1.2 Å, Te at 2.3 Å", "the potential has no spin, and was given V in place of Fe", "in the search, magnetic Fe₃O₄ kept its bulk's structure throughout"], "other_endings": ["in the same DFT with Fe₃O₄ ending in Fe₄O₄, Fe₂O₄ at 1.5 Å, Fe₄O₄ at 2.9 Å, which ranks 0.24 J/m² behind: contact potential +0.33 eV and work of separation 0.86 J/m², with a bare work function of 4.46 eV for Fe₃O₄ and Te–Fe nearest across (its joined cell's furthest atom, of Fe, moved 0.37 Å)", "in the same DFT with Fe₃O₄ ending in Fe₂O₄, Fe₄O₄ at 1.5 Å, Fe₂O₄ at 3.0 Å, which ranks 0.28 J/m² behind: contact potential −0.38 eV and work of separation 0.64 J/m², with a bare work function of 5.16 eV for Fe₃O₄ and Te–Fe nearest across (its joined cell's furthest atom, of O, moved 0.29 Å)"], "bonding": "shortest distance across 2.58 Å (Rh–Fe, the film's atom first); contacts within 1.17 times their covalent radii and 0.7 Å of both atoms' shortest: Rh–Fe 4.1 per nm² at 2.58 Å, Te–Fe 6.1 per nm² at 2.80–2.96 Å", "magnetism": ["bulk Fe₃O₄ is ferrimagnetic, with 3.8 µB on Fe (opposed) and 3.8 µB on Fe and 4.0 µB for each formula unit, which came lowest from 7 collinear starts in VASP's r²SCAN before it was relaxed, by 116 meV for each magnetic atom; longer and non-collinear orders weren't tried, and the real crystal's may differ", "in our DFT code's spheres, which differ from VASP's, its magnetic atoms nearest the interface have 3.2 µB on Fe, against 3.3 µB on Fe at the bare face; inside the slab they have 3.6 µB on Fe", "with spins started as in the bulk, the joined cell has 34.4 µB, and its parts 35.6"], "moments_of_the_structures_atoms_bohr_magnetons": [-0.07, 3.53, 0.35, -3.5, -3.18, 3.63, 3.63, 0.14, 0.1, 0.14, 0.1, 0.1, 0.06, 3.79, 3.68, 0.16, 0.17, -3.52, -3.53, 3.67, 3.68, 0.08, 0.08, 0.07, 0.08, 0.08, 0.09, 3.62, 3.6, 0.07, 0.07, -3.54, -3.52, 3.65, 3.65, 0.08, 0.09, 0.06, 0.07, 0.11, 0.13, 3.68, 3.7, 0.05, 0.09, -3.4, -3.32, 3.5, 3.49, 0.06, 0.1, 0.06, 0.1, 0.26, 3.18, -0.04, -0.0, -0.01, -0.01, -0.0, -0.0, 0.01, 0.01, -0.0, -0.0, 0.0, 0.0, 0.01, 0.02, 0.09, 0.09, -0.02, -0.0, -0.01, -0.01, -0.0, -0.0, 0.01, 0.01, 0.0, -0.0, 0.01, 0.01, -0.05, -0.01, 0.0, 0.0, -0.0], "structure": {"cell_A": [[5.89, 0.0, 0.0], [0.0, 8.33, 0.0], [0.0, 0.0, 38.4]], "symbols": "O Fe O Fe Fe Fe Fe O O O O O O Fe Fe O O Fe Fe Fe Fe O O O O O O Fe Fe O O Fe Fe Fe Fe O O O O O O Fe Fe O O Fe Fe Fe Fe O O O O O Fe O Te Rh Rh Te Te Rh Rh Te Te Rh Rh Te Te Rh Rh Te Te Rh Rh Te Te Rh Rh Te Te Rh Rh Te Te Rh Rh Te", "substrate_atoms": 56, "positions_from_the_learned_potential_A": [[5.89, 1.0, 6.79], [0.0, 7.29, 6.84], [5.89, 5.25, 6.9], [5.89, 2.08, 8.32], [2.95, 0.0, 8.32], [4.42, 5.21, 8.32], [1.47, 5.21, 8.32], [1.42, 7.25, 8.32], [1.53, 3.16, 8.32], [4.47, 7.25, 8.32], [4.36, 3.16, 8.32], [0.0, 5.25, 9.73], [2.95, 5.17, 9.73], [2.95, 3.12, 9.79], [0.0, 7.29, 9.79], [5.89, 1.0, 9.85], [2.95, 1.08, 9.85], [2.95, 6.25, 11.26], [0.0, 4.17, 11.26], [1.47, 1.04, 11.26], [4.42, 1.04, 11.26], [4.36, 3.08, 11.26], [4.47, 7.33, 11.26], [1.53, 3.08, 11.26], [1.42, 7.33, 11.26], [2.95, 1.08, 12.68], [0.0, 1.0, 12.68], [0.0, 7.29, 12.74], [2.95, 3.12, 12.74], [2.95, 5.17, 12.79], [0.0, 5.25, 12.79], [0.0, 2.08, 14.21], [2.95, 0.0, 14.21], [4.42, 5.21, 14.21], [1.47, 5.21, 14.21], [1.42, 7.25, 14.21], [1.53, 3.16, 14.21], [4.47, 7.25, 14.21], [4.36, 3.16, 14.21], [0.0, 5.25, 15.62], [2.95, 5.17, 15.62], [2.95, 3.12, 15.68], [0.0, 7.29, 15.68], [0.0, 1.0, 15.74], [2.95, 1.08, 15.74], [2.95, 6.25, 17.15], [0.0, 4.17, 17.15], [1.47, 1.04, 17.15], [4.42, 1.04, 17.15], [4.36, 3.08, 17.15], [4.47, 7.33, 17.15], [1.53, 3.08, 17.15], [1.42, 7.33, 17.15], [2.95, 1.08, 18.57], [2.95, 3.12, 18.63], [2.95, 5.17, 18.68], [2.94, 3.08, 31.61], [1.54, 5.15, 30.46], [4.34, 5.17, 30.45], [0.0, 7.24, 29.63], [2.94, 5.16, 28.28], [1.47, 7.25, 27.32], [4.41, 7.25, 27.32], [5.89, 5.17, 26.23], [2.94, 3.09, 25.02], [1.46, 5.16, 23.96], [4.41, 5.18, 23.96], [5.88, 7.25, 22.92], [2.94, 5.22, 21.69], [1.5, 3.12, 20.52], [4.36, 3.13, 20.52], [5.89, 5.2, 19.59], [2.94, 7.24, 31.61], [1.54, 0.99, 30.46], [4.34, 1.0, 30.45], [0.0, 3.08, 29.63], [2.94, 1.0, 28.28], [1.47, 3.08, 27.32], [4.41, 3.08, 27.32], [5.89, 1.0, 26.23], [2.94, 7.25, 25.02], [1.46, 1.0, 23.95], [4.41, 1.0, 23.95], [5.89, 3.08, 22.96], [2.94, 0.96, 21.67], [1.44, 7.25, 20.74], [4.44, 7.25, 20.74], [5.89, 0.99, 19.53]], "relaxed_positions_A": [[5.89, 1.0, 6.79], [0.0, 7.29, 6.84], [5.89, 5.25, 6.9], [5.89, 2.08, 8.32], [2.95, 0.0, 8.32], [4.42, 5.21, 8.32], [1.47, 5.21, 8.32], [1.42, 7.25, 8.32], [1.53, 3.16, 8.32], [4.47, 7.25, 8.32], [4.36, 3.16, 8.32], [0.0, 5.25, 9.73], [2.95, 5.17, 9.73], [2.95, 3.12, 9.79], [0.0, 7.29, 9.79], [5.89, 1.0, 9.85], [2.95, 1.08, 9.85], [2.95, 6.25, 11.26], [0.0, 4.17, 11.26], [1.47, 1.04, 11.26], [4.42, 1.04, 11.26], [4.36, 3.08, 11.26], [4.47, 7.33, 11.26], [1.53, 3.08, 11.26], [1.42, 7.33, 11.26], [2.95, 1.08, 12.68], [0.0, 1.0, 12.68], [0.0, 7.29, 12.74], [2.95, 3.12, 12.74], [2.95, 5.17, 12.79], [0.0, 5.25, 12.79], [0.01, 2.05, 14.26], [2.94, -0.03, 14.2], [4.41, 5.2, 14.19], [1.47, 5.21, 14.22], [1.39, 7.23, 14.2], [1.53, 3.17, 14.2], [4.48, 7.24, 14.22], [4.39, 3.16, 14.22], [-0.01, 5.28, 15.64], [2.95, 5.13, 15.6], [2.96, 3.11, 15.69], [-0.02, 7.27, 15.82], [-0.0, 0.97, 15.81], [2.94, 1.11, 15.67], [2.94, 6.24, 17.17], [-0.0, 4.07, 17.07], [1.55, 0.95, 17.19], [4.33, 0.95, 17.2], [4.38, 3.03, 17.11], [4.42, 7.36, 17.09], [1.51, 3.03, 17.1], [1.46, 7.36, 17.07], [2.94, 1.32, 18.49], [2.94, 3.25, 18.65], [2.94, 5.04, 18.5], [2.94, 3.04, 31.67], [1.54, 5.11, 30.51], [4.34, 5.13, 30.51], [-0.0, 7.21, 29.69], [2.94, 5.12, 28.34], [1.46, 7.21, 27.38], [4.41, 7.21, 27.38], [5.88, 5.13, 26.28], [2.94, 3.05, 25.08], [1.46, 5.15, 24.01], [4.41, 5.15, 24.01], [5.88, 7.21, 22.99], [2.94, 5.16, 21.71], [1.46, 3.08, 20.77], [4.41, 3.08, 20.77], [5.88, 5.1, 19.68], [2.94, 7.21, 31.67], [1.54, 0.95, 30.51], [4.34, 0.96, 30.51], [-0.0, 3.04, 29.69], [2.94, 0.96, 28.34], [1.46, 3.04, 27.38], [4.41, 3.05, 27.38], [5.88, 0.96, 26.28], [2.94, 7.21, 25.08], [1.46, 0.95, 24.0], [4.41, 0.95, 24.01], [5.88, 3.05, 23.01], [2.94, 0.95, 21.7], [1.42, 7.22, 20.83], [4.46, 7.22, 20.83], [5.88, 0.96, 19.71]], "largest_force_eV_per_A": 0.078}, "run_times": ["structure search with the learned potential PET-MAD and D3 (88 atoms): 193 s on 16 vCPUs (AMD EPYC).", "r²SCAN+rVV10 relaxation of a slab in our DFT code, 7 runs (32 to 88 atoms): 48 to 3,020 s each on 16 vCPUs (AMD EPYC, Intel Xeon).", "r²SCAN+rVV10 single point of a slab in our DFT code, 7 runs (32 to 88 atoms): 37 to 1,347 s each on 16 vCPUs (AMD EPYC, Intel Xeon)."]}